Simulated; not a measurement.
{"material": "amorphous SiO₂/largely crystalline HfO₂ with an oxide layer of 75% Nd and 25% Sm", "family": "dipole layers between amorphous silica and largely crystalline hafnia", "design": {"dopant": "Sm", "codopant": "Nd", "share": 75}, "added_cations_1e14_per_cm2": {"Nd": 5.44, "Sm": 1.81}, "method": "Learned potentials made this structure. NEP89 quenched the two films, and PET-MAD relaxed them, and then, with every mass set to 25 u, melted the middle of the stack at 5000 K, held it at 3200 K for 4.5 ps, cooled it to 1400 K in 9 ps and then to 100 K, and relaxed it. r²SCAN in our DFT code at 500 eV (PAW, Γ point, dipole correction) then relaxed it for up to 12 steps, towards 0.12 eV/Å. Atoms tagged 0 stayed where the potentials put them, and those tagged 2 moved as one body. The undoped stacks' and crystalline oxides' values were calculated beforehand in our DFT code, with the same PAW files. A threshold shift is the vacuum step of a blank, which is the same stack with a layer of HfO₂, less this stack's. The learned potential is poor for open 4f shells, so it melted La in place of Nd, and only the DFT relaxation tells the two apart. There Nd is trivalent, with its 4f electrons held in the core, so their levels are left out of the gap. The learned potential is poor for open 4f shells, so it melted Y in place of Sm, and only the DFT relaxation tells the two apart. There Sm is trivalent, with its 4f electrons held in the core, so their levels are left out of the gap.", "check_against_measurements": "This method missed its check: for six elements, differences between mean shifts were 0.32 V off, where 0.25 was allowed and predicting no change gives 0.44. That supports a large change's direction, and not its size. The other quantities are unchecked. No measured shift was compared for Nd. No measured shift was compared for Sm.", "limits": "There is no silicon channel, gate metal or fixed charge, and the layer was put at the interface by hand. The potentials have no explicit long-range electrostatics. PET-MAD's energies favour large dipoles more than r²SCAN's do, so it probably exaggerates differences between layers. The slab's free faces can set its gap. The melt's height is fixed by an assumed volume for each oxide, which the added thickness mostly repeats.", "note": "This is one small glass. Its step scatters from glass to glass by 0.6 to 1.2 V, depending on the layer, so only the mean of many is a prediction. A state's shares are as our DFT code divides it among the atoms, and another division would give other shares.", "caution": "Some of these results are doubtful; see the notes after them.", "zero_of_the_shifts": "The blank only adds HfO₂ to HfO₂, which should shift nothing, yet its vacuum step lies 0.26 ± 0.05 V from that of the stack with no layer, for an unknown cause. So the zero of these shifts is unsure by about that much, and those from the blank were mostly more negative than the measured ones.", "threshold_shift_of_all_cells_V": {"mean": -0.48, "standard_error": 0.07, "cells": 128, "mean_from_the_stack_with_no_layer": -0.215}, "r2SCAN": {"vacuum_step_hafnia_less_silica_eV": -0.169, "slab_gap_eV": 3.815, "highest_filled_state_shares": {"O": 0.95, "Si": 0.0, "Hf": 0.02, "Nd": 0.02, "Sm": 0.01}, "lowest_empty_state_shares": {"O": 0.54, "Si": 0.14, "Hf": 0.09, "Nd": 0.2, "Sm": 0.03}, "threshold_shift_V": -1.508, "largest_force_left_eV_per_angstrom": 0.115, "dopants": {"Nd": {"effective_coordination_number": 5.51, "oxygen_bond_angstrom": 2.404, "share_of_its_oxygens_on_Si": 0.41, "share_of_its_oxygens_on_Hf": 0.63}, "Sm": {"effective_coordination_number": 5.84, "oxygen_bond_angstrom": 2.358, "share_of_its_oxygens_on_Si": 0.09, "share_of_its_oxygens_on_Hf": 0.82}}, "Si_O_Si_bridges": 44, "oxygens_on_one_Si": 9, "O_O_bonds": 0}, "structure_from_the_learned_potentials": {"cell_angstrom": [10.5, 10.5, 30.0], "elements": "O O O O Si O O Si Si Si O O Si O O O O Si Si O O O O O Si Si O Si O O O O O Si Si Si O Si Si Si Si O O O O O O Si O O O O O O O O O O Si Si Si O O Si O O Si O O O Si O O O Hf O O Hf O O O Hf O O Hf O Hf Hf O O O O Hf Hf Hf O O O Hf Hf O O O O O O O Hf Hf Hf Hf O O Hf Hf O O O O Hf O O Hf Hf O Hf O Hf O O O Hf O O O O O O Hf O O O O O O O O O O Nd O Nd O O O Nd O Nd O Nd O Sm Nd Sm", "tags": "01001011111001110110111010011010100000000111001001101010000100000110111021211212122221222112111221122222221111111222111112112112121212122222121111111111111111111111", "positions_angstrom": [[6.782, 2.084, 7.728], [8.935, 8.529, 10.819], [2.41, 1.189, 8.526], [6.141, 0.869, 5.489], [0.66, 3.51, 12.349], [6.708, 7.78, 6.757], [4.863, 7.79, 12.397], [0.26, 0.694, 11.52], [10.265, 5.517, 10.054], [5.32, 8.966, 13.451], [2.259, 3.177, 12.394], [4.824, 8.987, 5.61], [7.979, 6.825, 7.175], [4.602, 2.014, 12.094], [4.738, 5.961, 10.307], [0.245, 4.198, 10.912], [10.348, 5.186, 8.41], [2.661, 0.268, 9.844], [8.113, 7.364, 10.031], [9.706, 1.882, 8.131], [1.721, 0.974, 10.947], [6.668, 8.568, 14.339], [8.705, 5.873, 10.403], [5.014, 4.557, 7.925], [5.238, 0.735, 11.349], [10.426, 5.354, 6.795], [1.465, 5.712, 6.343], [0.35, 4.297, 15.328], [2.136, 9.28, 9.547], [2.702, 5.34, 8.621], [4.097, 2.082, 15.098], [10.083, 3.88, 6.238], [0.046, 1.919, 12.585], [9.359, 0.531, 8.965], [7.016, 2.098, 6.115], [4.957, 0.007, 6.217], [5.346, 5.989, 5.667], [6.513, 0.741, 8.585], [1.21, 9.049, 8.249], [5.143, 7.518, 6.277], [9.977, 2.309, 6.584], [6.582, 7.572, 10.392], [0.28, 9.647, 12.132], [0.195, 4.441, 13.554], [9.336, 6.486, 6.3], [7.905, 10.429, 8.604], [4.068, 10.498, 10.525], [2.366, 6.455, 7.494], [0.948, 1.643, 6.25], [5.864, 10.247, 12.486], [6.253, 1.132, 10.146], [7.331, 5.355, 7.364], [0.478, 6.891, 10.81], [8.602, 1.874, 5.775], [3.82, 3.579, 10.163], [1.222, 7.476, 8.039], [6.362, 3.542, 5.715], [3.753, 7.246, 7.14], [2.174, 0.802, 6.929], [5.669, 6.689, 11.464], [5.979, 4.816, 6.645], [10.334, 9.829, 8.524], [5.356, 10.391, 7.814], [4.13, 4.898, 9.242], [1.809, 9.721, 6.901], [4.35, 4.595, 12.662], [3.791, 3.409, 11.786], [3.577, 0.885, 6.109], [9.51, 0.852, 10.529], [6.688, 5.942, 12.459], [10.202, 8.048, 11.716], [8.545, 7.534, 8.495], [7.642, 5.606, 22.685], [9.314, 3.914, 19.852], [2.39, 6.726, 22.982], [1.587, 4.598, 19.552], [0.303, 4.353, 17.201], [9.392, 1.474, 22.983], [7.17, 6.474, 16.673], [7.64, 8.133, 22.493], [0.925, 9.683, 19.139], [4.14, 4.142, 24.082], [4.132, 2.885, 22.499], [5.891, 8.098, 24.445], [2.39, 1.477, 22.983], [4.431, 1.51, 18.036], [5.892, 6.724, 22.977], [4.14, 9.391, 24.08], [2.393, 5.292, 24.511], [10.467, 0.059, 15.234], [0.298, 7.004, 18.514], [0.638, 8.132, 22.496], [5.734, 0.446, 19.211], [7.542, 8.543, 16.951], [2.453, 0.684, 18.782], [5.894, 5.29, 24.505], [0.639, 2.883, 22.5], [9.294, 9.285, 20.554], [5.601, 1.871, 16.281], [5.892, 1.475, 22.982], [9.392, 2.847, 24.453], [2.388, 8.099, 24.451], [5.891, 0.039, 24.508], [2.392, 0.041, 24.509], [4.14, 0.36, 22.689], [7.64, 2.882, 22.497], [5.935, 6.845, 20.885], [7.643, 7.945, 20.504], [7.559, 2.974, 20.263], [0.672, 3.088, 20.294], [5.488, 5.472, 17.572], [2.331, 10.363, 16.828], [9.021, 10.017, 17.598], [0.641, 9.388, 24.08], [7.642, 9.387, 24.078], [9.392, 0.037, 24.51], [2.421, 7.348, 20.687], [5.964, 9.807, 17.317], [8.065, 7.695, 18.611], [9.559, 0.326, 19.375], [9.37, 6.759, 20.856], [7.642, 0.358, 22.691], [1.827, 5.576, 17.723], [4.334, 8.02, 20.288], [9.39, 8.096, 24.448], [0.488, 7.941, 20.297], [4.774, 6.48, 15.82], [7.643, 4.141, 24.078], [3.812, 9.866, 19.48], [9.39, 5.29, 24.507], [5.982, 1.684, 20.774], [0.642, 4.139, 24.084], [2.168, 1.634, 20.571], [5.89, 2.85, 24.45], [6.164, 9.307, 20.25], [0.642, 0.356, 22.69], [0.643, 5.605, 22.691], [2.39, 2.849, 24.455], [9.393, 6.724, 22.978], [4.132, 8.135, 22.495], [9.342, 1.661, 20.876], [4.14, 5.608, 22.69], [3.618, 4.739, 17.505], [9.056, 8.204, 15.679], [4.715, 7.205, 18.487], [9.166, 4.443, 15.496], [0.45, 1.71, 18.602], [1.637, 5.318, 15.483], [9.641, 7.602, 13.143], [7.971, 6.164, 14.291], [7.378, 1.197, 15.49], [8.705, 9.808, 13.975], [7.655, 1.466, 18.798], [0.838, 2.693, 15.328], [4.113, 9.418, 14.44], [2.194, 0.87, 14.682], [5.905, 3.79, 16.322], [8.936, 5.457, 18.161], [2.182, 7.509, 16.912], [9.374, 1.914, 16.441], [6.77, 4.415, 19.008], [4.051, 8.428, 16.55], [3.814, 4.653, 14.87], [0.494, 8.892, 16.899]]}, "structure_after_r2SCAN": {"cell_angstrom": [10.5, 10.5, 30.0], "elements": "O O O O Si O O Si Si Si O O Si O O O O Si Si O O O O O Si Si O Si O O O O O Si Si Si O Si Si Si Si O O O O O O Si O O O O O O O O O O Si Si Si O O Si O O Si O O O Si O O O Hf O O Hf O O O Hf O O Hf O Hf Hf O O O O Hf Hf Hf O O O Hf Hf O O O O O O O Hf Hf Hf Hf O O Hf Hf O O O O Hf O O Hf Hf O Hf O Hf O O O Hf O O O O O O Hf O O O O O O O O O O Nd O Nd O O O Nd O Nd O Nd O Sm Nd Sm", "tags": "01001011111001110110111010011010100000000111001001101010000100000110111021211212122221222112111221122222221111111222111112112112121212122222121111111111111111111111", "positions_angstrom": [[6.782, 2.084, 7.728], [8.869, 8.522, 10.84], [2.41, 1.189, 8.526], [6.141, 0.869, 5.489], [0.65, 3.528, 12.295], [6.708, 7.78, 6.757], [4.798, 7.875, 12.236], [0.259, 0.687, 11.5], [10.252, 5.529, 10.04], [5.207, 9.035, 13.305], [2.258, 3.209, 12.374], [4.824, 8.987, 5.61], [7.979, 6.825, 7.175], [4.603, 2.028, 12.063], [4.701, 5.985, 10.273], [0.263, 4.196, 10.846], [10.348, 5.186, 8.41], [2.676, 0.264, 9.838], [8.084, 7.351, 10.021], [9.706, 1.882, 8.131], [1.737, 0.944, 10.957], [6.44, 8.633, 14.332], [8.685, 5.862, 10.38], [5.014, 4.557, 7.925], [5.254, 0.778, 11.307], [10.426, 5.354, 6.795], [1.465, 5.712, 6.343], [0.267, 4.301, 15.241], [2.157, 9.277, 9.53], [2.702, 5.34, 8.621], [3.965, 2.053, 14.876], [10.083, 3.88, 6.238], [0.068, 1.936, 12.53], [9.359, 0.531, 8.965], [7.016, 2.098, 6.115], [4.957, 0.007, 6.217], [5.346, 5.989, 5.667], [6.513, 0.741, 8.585], [1.21, 9.049, 8.249], [5.143, 7.518, 6.277], [9.977, 2.309, 6.584], [6.536, 7.589, 10.263], [0.248, 9.64, 12.076], [0.117, 4.464, 13.457], [9.336, 6.486, 6.3], [7.905, 10.429, 8.604], [4.095, 10.513, 10.493], [2.366, 6.455, 7.494], [0.948, 1.643, 6.25], [5.936, 10.273, 12.399], [6.27, 1.188, 10.123], [7.331, 5.355, 7.364], [0.455, 6.916, 10.75], [8.602, 1.874, 5.775], [3.824, 3.577, 10.149], [1.222, 7.476, 8.039], [6.362, 3.542, 5.715], [3.753, 7.246, 7.14], [2.174, 0.802, 6.929], [5.638, 6.75, 11.385], [5.979, 4.816, 6.645], [10.334, 9.829, 8.524], [5.356, 10.391, 7.814], [4.13, 4.898, 9.242], [1.809, 9.721, 6.901], [4.375, 4.612, 12.638], [3.802, 3.433, 11.776], [3.577, 0.885, 6.109], [9.501, 0.862, 10.524], [6.683, 6.059, 12.369], [10.177, 8.044, 11.695], [8.545, 7.534, 8.495], [7.532, 5.644, 22.346], [9.217, 3.965, 19.542], [2.28, 6.763, 22.642], [1.506, 4.647, 19.368], [0.221, 4.368, 17.039], [9.282, 1.511, 22.644], [7.088, 6.458, 16.38], [7.53, 8.17, 22.154], [0.796, 9.706, 18.831], [4.03, 4.179, 23.742], [4.022, 2.923, 22.159], [5.781, 8.136, 24.105], [2.28, 1.514, 22.644], [4.265, 1.539, 17.741], [5.782, 6.762, 22.637], [4.03, 9.428, 23.74], [2.283, 5.329, 24.172], [10.25, 0.137, 14.926], [0.144, 7.008, 18.22], [0.527, 8.169, 22.156], [5.599, 0.515, 18.918], [7.368, 8.597, 16.665], [2.337, 0.713, 18.463], [5.784, 5.328, 24.166], [0.528, 2.92, 22.161], [9.171, 9.316, 20.229], [5.509, 1.773, 15.986], [5.782, 1.512, 22.642], [9.281, 2.884, 24.114], [2.278, 8.136, 24.112], [5.78, 0.076, 24.169], [2.282, 0.078, 24.17], [4.03, 0.397, 22.35], [7.53, 2.92, 22.158], [5.824, 6.884, 20.562], [7.527, 7.972, 20.169], [7.466, 3.032, 19.943], [0.551, 3.114, 19.98], [5.423, 5.462, 17.284], [2.179, 10.392, 16.502], [8.838, 10.063, 17.299], [0.53, 9.425, 23.741], [7.531, 9.424, 23.739], [9.282, 0.074, 24.171], [2.317, 7.386, 20.316], [5.876, 10.012, 16.982], [7.974, 7.722, 18.281], [9.428, 0.359, 19.063], [9.247, 6.792, 20.524], [7.531, 0.395, 22.352], [1.747, 5.612, 17.554], [4.234, 8.053, 19.954], [9.28, 8.133, 24.108], [0.368, 7.981, 19.98], [4.655, 6.399, 15.53], [7.532, 4.178, 23.739], [3.694, 9.882, 19.143], [9.28, 5.327, 24.168], [5.88, 1.746, 20.454], [0.531, 4.176, 23.745], [2.042, 1.65, 20.239], [5.78, 2.887, 24.11], [6.066, 9.352, 19.887], [0.531, 0.393, 22.351], [0.533, 5.642, 22.352], [2.28, 2.887, 24.116], [9.283, 6.761, 22.639], [4.022, 8.172, 22.156], [9.217, 1.702, 20.545], [4.03, 5.646, 22.351], [3.534, 4.762, 17.323], [8.845, 8.252, 15.395], [4.74, 7.262, 18.166], [9.067, 4.435, 15.366], [0.309, 1.719, 18.266], [1.545, 5.348, 15.337], [9.625, 7.565, 13.097], [7.986, 6.191, 14.189], [7.316, 1.135, 15.083], [8.45, 9.878, 13.761], [7.538, 1.55, 18.455], [0.784, 2.714, 15.192], [3.911, 9.553, 14.115], [2.034, 0.905, 14.464], [5.773, 3.7, 16.092], [8.835, 5.498, 17.889], [2.116, 7.515, 16.758], [9.256, 1.88, 16.157], [6.711, 4.5, 18.712], [3.967, 8.442, 16.248], [3.661, 4.522, 14.799], [0.342, 8.882, 16.578]]}, "notes_on_the_results": {"known_limit": "Where our DFT code holds a lanthanide's 4f shell in the core, it uses pslibrary's PAW files with an added f projector. That projector was set by agreement with VASP, so a repeat in VASP isn't wholly independent. "}, "run_times": ["melt and quench of 2 cells with the learned potential PET-MAD, 64 runs (164 atoms): 2,916 to 4,838 s each on 4 vCPUs (AMD EPYC, Intel Xeon).", "r²SCAN relaxation in our DFT code, 128 runs (164 atoms): 154 to 1,115 s each on 16 vCPUs (AMD EPYC, Intel Xeon).", "HSE06 single point in our DFT code, 4 runs (164 atoms): 474 to 1,267 s each on 16 vCPUs (AMD EPYC, Intel Xeon)."]}